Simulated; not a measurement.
{"material": "A free film of wurtzite (P6₃mc) ZnO with (0001) faces, 10 layers of cations thick, at its crystal's own lattice, bare", "series": ["A free film of wurtzite (P6₃mc) ZnO with (0001) faces, at its crystal's own lattice, bare. What changes is the thickness.", "A free film of a compound in the phase wurtzite (P6₃mc) with (0001) faces, 10 layers of cations thick, at its crystal's own lattice, bare. What changes is the compound."], "method": "Plane-wave PAW DFT in VASP 6.6.1, with static nuclei and a 600 eV cutoff, on a neutral periodic film of Zn10O10 with 14 Å of vacuum and a dipole correction. It was cut from the crystal's r²SCAN+rVV10 structure (indexed on a cell of 3.231, 3.231 and 5.200 Å at 90.0°, 90.0° and 120.0°), with a face of 3.231 × 3.231 Å at 60.0°. Energies are on a 3×6 k-mesh that is shifted off Γ. There is no vibrational energy, substrate or electrode. The learned potential PET-MAD, with an electrostatic term of ours, relaxed 164 arrangements of a face on 1 cut between the layers of cations, with the inside held, and then 26 whole films. With its steps, r²SCAN+rVV10 relaxed 2 structures, and this is the lowest that keeps the phase. The others ended +0.65 eV from it. One that only DFT keeps may have little or no barrier against leaving its phase. No larger cell was searched, and no other phase unless the film fell into it. Every atom was free, with no symmetry. The other functionals' values are single points on that structure and on its crystal's. By our own marks, a film keeps its phase if at most a twentieth of its middle layers' bonds break, as few are new, and as vectors they lie within 0.28 Å of the crystal's on average. A bond that moves by over 1.2 Å counts as broken.", "known_errors": ["r²SCAN+rVV10's bare surface energies, as means over Wulff shapes, against 17 measured on oxides, nearly all by calorimetry on powders: 28% off on average (our mark is 25%), and 7 are too large in size; the changes between them are 79% off (mark 50%), and 37 of 49 go the right way. This missed our marks. The measurements disagree too: monoclinic ZrO2 has 3.45 J/m² by its heat of solution (Radha et al., 2009), and 1.93 by that of adsorbing water (Drazin and Castro, 2015).", "r²SCAN+rVV10's shifts of the outer atoms, against 18 from diffraction on TiO2, Al2O3, MgO and ZnO: 64% off on average (our mark is 40%), and 12 are too large in size; 16 of 18 have the right sign. This missed our marks.", "The crystals' ionisation energies in HSE06, one-shot or self-consistent, against 9 from photoemission on oxides and GaN: 7% off on average (our mark is 10%), and 3 are too large in size; the changes between them are 71% off (mark 50%), and 24 of 27 go the right way. This missed our marks.", "A search with twice the effort, from another seed, found a lower form, by over 0.02 J/m², in 0 of 40 bare films that keep their phase. The largest gain was 0.00 J/m², or 0% of their mean surface energy.", "The records give the forms so found, but a film with no such start may have missed as much.", "In PBEsol, Quantum ESPRESSO's energies for each area differ from VASP's by 1.1% on average, in 82 of our bare films.", "On average over the 27 of our bare ZnO films that had both, one-shot HSE06 differs from self-consistent HSE06 by 0.4% in the energy for each area, +0.32 eV (+5.0%) in the ionisation energy and +0.09 eV (+3.4%) in the gap."], "doubts": ["Some of these results are doubtful; see the notes after them."], "thickness_at_the_crystal's_density_nm": 2.6, "r²SCAN+rVV10_phase": "Of the 20 bonds that its middle has as cut, it has broken 0, and it has made 0 new. As vectors they lie 0.07 Å from the crystal's. The coordination there is 4.0. So it keeps its phase.", "energies": {"about": "The film's energy over that of its crystal, for the area of its two faces, so it's their mean.", "excess_energy_J_per_m2": {"r²SCAN+rVV10": 2.155, "r²SCAN": 2.008, "PBEsol": 1.8, "LDA": 1.864, "spread_as_percent_of_the_main_value": 16}, "the_compound's_usual_phase": "wurtzite (P6₃mc)", "the_film's_energy_over_that_phase's_crystal_meV_per_cation": {"r²SCAN+rVV10": 243.1, "r²SCAN": 226.6, "PBEsol": 203.0, "LDA": 210.4}}, "r²SCAN+rVV10_stress": {"about": "The film's stress beyond its crystal's, as the mean of its two faces. It's positive where a face would shrink, and x is along the cell's first axis.", "excess_stress_N_per_m": {"xx": -3.63, "yy": -3.74, "xy": -0.09}}, "r²SCAN+rVV10_polarisation": {"the_crystal's_bound_charge_by_formal_charges": "0.48 e on each face of the cell (85 μC/cm²), positive on the top", "cations'_mean_shift_against_the_anions_along_x_y_and_the_normal_A": {"in_the_crystal": [0.0, 0.0, 0.624], "in_the_film's_middle": [0.0, 0.0, 0.547]}, "about_that_shift": "The film's is the crystal's, plus the mean change in each middle cation's offset from the centre of the 5 anions that are its nearest in the unstrained crystal.", "that_shift_in_the_middle_along_the_crystal's_as_percent_of_it": 88}, "levels_eV": {"the_top's_vacuum_over_the_bottom's": {"r²SCAN+rVV10": -3.43, "r²SCAN": -3.95, "PBEsol": -3.54, "LDA": -3.7}, "a_triplet's_energy_over_this_state_in_r²SCAN+rVV10": "about 2.2. "}, "r²SCAN+rVV10_structure": {"about": "Coordinations are Hoppe's effective ones, with their weighted bond lengths. An anion's charge is Bader's, with its hydrogens'. A face's anions are those down to 1.2 Å under its outer layer of cations.", "space_group_within_0.05_A": "P3m1", "its_cut_leaves_two_like_faces": false, "the_crystal": {"coordination": 4.0, "bond_A": 1.969, "bader_charge_e": 1.27, "anions": ["2 O on 4 cations at 1.97 Å, -1.27 e"]}, "layers_of_cations_from_the_top": {"coordination": [3.0, 3.9, 4.0, 4.0, 4.0, 4.0, 4.0, 4.0, 3.9, 3.8], "bond_A": [1.923, 1.964, 1.959, 1.958, 1.96, 1.96, 1.959, 1.958, 1.95, 1.916], "bader_charge_e": [1.06, 1.25, 1.27, 1.27, 1.27, 1.27, 1.27, 1.27, 1.29, 1.35]}, "spacings_between_them_A": [2.534, 2.567, 2.561, 2.56, 2.571, 2.57, 2.569, 2.573, 2.588], "their_changes_from_the_crystal's_percent": [-2.5, -1.3, -1.5, -1.5, -1.1, -1.2, -1.2, -1.0, -0.5], "each_face's_anions_and_any_foreign_ones_inside": {"top": ["1 O on 4 cations at 1.96 Å, -1.28 e"], "bottom": ["1 O on 3 cations at 1.89 Å, -1.15 e"]}, "cell_A": [[3.231, 0.0, 0.0], [1.615, 2.798, 0.0], [0.0, 0.0, 37.4]], "fractional_positions": {"Zn": "0.6668 0.6660 0.8128; 0.3336 0.3322 0.7450; 0.6666 0.6659 0.6764; 0.3335 0.3332 0.6079; 0.6669 0.6666 0.5394; 0.3335 0.3331 0.4707; 0.6662 0.6671 0.4020; 0.3325 0.3342 0.3333; 0.6654 0.6679 0.2645; 0.3349 0.3330 0.1953", "O": "0.3336 0.3326 0.8002; 0.6669 0.6656 0.7306; 0.3333 0.3326 0.6620; 0.6668 0.6665 0.5934; 0.3336 0.3332 0.5247; 0.6669 0.6665 0.4560; 0.3329 0.3338 0.3874; 0.6660 0.6675 0.3189; 0.3324 0.3344 0.2512; 0.6671 0.6670 0.1872"}}, "notes_on_the_results": {"doubts": ["The relaxation of the film didn't fully settle, and a force of 0.05 eV/Å is left.", "The gap of the film is closed in r²SCAN+rVV10, so electrons may have moved between its faces or into empty states. Its k-mesh is then too coarse, so its energies and the vacuum's step are unsure, and no band edge is given.", "By formal charges, the crystal's polarisation and any moved ions leave over 11 μC/cm² on each face. So its energy and stress include those of the field and the changed polarisation throughout it, and aren't its faces' own."]}, "run_times": ["a crystal's r²SCAN+rVV10 relaxation in VASP, with steps from PET-MAD (4 atoms): 283 s on 8 vCPUs (AMD EPYC).", "a search of the faces with the learned potential PET-MAD, 2 runs (20 atoms): 239 to 325 s each on 16 vCPUs (AMD EPYC).", "a film's relaxation in VASP, with steps from PET-MAD, with no result: 3,206 s on 16 vCPUs (AMD EPYC).", "a film's r²SCAN+rVV10 relaxation in VASP, with steps from PET-MAD, 3 runs (20 atoms): 825 to 2,782 s each on 16 vCPUs (AMD EPYC).", "a film's single points in VASP, in r²SCAN+rVV10, r²SCAN, PBEsol and the LDA, with Bader's charges by critic2 (20 atoms): 1,555 s on 16 vCPUs (Intel Xeon).", "a film's r²SCAN+rVV10 single point in VASP, as a triplet (20 atoms): 1,450 s on 16 vCPUs (AMD EPYC).", "a crystal's single points in VASP, in r²SCAN+rVV10, r²SCAN, PBEsol and the LDA, with Bader's charges by critic2, 2 runs (4 atoms): 164 to 258 s each on 8 vCPUs (AMD EPYC).", "a crystal's one-shot HSE06 single point in VASP, after one in r²SCAN+rVV10, 2 runs (4 atoms): 316 to 370 s each on 8 vCPUs (AMD EPYC)."]}